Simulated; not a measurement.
{"title": "Cl• breaking the Ge–Ge dimer bond of (*Ge)₂(*GeI)GeI, on Ge(100)-(2×1), with one I on each dimer atom", "sort": "a radical's attack on a dimer bond", "process": "chemical etching, by neutral molecules or atoms in a vacuum, with no ions, light or solvent", "equation": "(*Ge)₂(*GeI)GeI + Cl(g) → Ge49–Cl81–Ge52, with the radical bridging the two atoms whose bond has parted", "notation": "A star marks an atom that is bound to the rest of the solid, a dot a dangling bond, and (g) one molecule or atom in the gas.", "surface": "Ge(100)-(2×1), with one I on each dimer atom. It was made from the H-ended face, with I in place of each H.", "molecules": ["Cl, chlorine atom"], "series": [{"series": "A radical breaks one of a surface atom's bonds (the surface: Ge(100)-(2×1), with one I on each dimer atom; the site: 1; the bond: to *GeI (a dimer bond); the atom's end groups: I; the atom's bonds to the solid: 3; the atom that the radical attacks: the reacting one)", "what_changes": "the etchant", "here": "Cl"}, {"series": "A radical breaks one of a surface atom's bonds (the etchant: Cl; the atom's end groups: I; the atom's bonds to the solid: 3; the atom that the radical attacks: the reacting one; the kind of bond: one to the solid)", "what_changes": "the surface and its site", "here": "Ge(100)-(2×1), with one I on each dimer atom; site 1; (*Ge)₂(*GeI)GeI; bond to *GeI (a dimer bond)"}], "method": {"slab": "The slab was cut from the bulk crystal, with 7 atomic layers and an H-capped back. The lowest 2 layers and their H are held. For this record DFT relaxed all but the 32 held atoms of the slab's 80 (Ge₅₆H₁₆I₈), in a periodic cell of 11.31 by 11.31 Å at 90° (1.28 nm²) that is 30 Å high.", "dft": "Plane-wave PAW DFT, with a cutoff of 510 eV (around which the plane waves fade out), a 2×2 mesh of k-points shifted from Γ by 0.5 and 0.5 of a step, Gaussian smearing of 0.01 eV and a dipole correction. Each gas is one molecule in a box, at the same cutoff. Structures were converged on r²SCAN+rVV10's own forces, to 0.03 eV/Å unless a doubt says otherwise, by our optimiser, in which a learned potential only chooses the next point. Each energy is then a single point with a search for lower electronic states, magnetic ones included. The values in HSE06-D3(BJ), rev-vdW-DF2 and RPBE are such single points on r²SCAN+rVV10's structures, and not those methods' own minima or saddles. RPBE has no dispersion term, so can put a state that dispersion binds, as it does a large adsorbed molecule, far too high. The values on a finer k-mesh are single points on the same structures.", "search": "Paths were searched with the potential PET-MAD (PET-MAD-S 1.6, learned from r²SCAN without spin), with D3(BJ) added. From 1 choice of reacting atoms it relaxed 113 poses with the bonds half made, tried to climb from 10 of them to saddles, and drove the bonds from 10 other starts, and found 8 paths, repeats included. 5 of the lowest paths were then tried in DFT. The record gives one that runs downhill from the gas if there is one, and otherwise the lowest, preferring those without side reactions. Each saddle has a negative curvature in DFT, and was followed down on both sides. A lower path, or another reaction altogether, may exist. Any barrier between the gas and the path's start wasn't searched for in DFT. Beside those counts, a second search from 23 new starts, with another learned potential, offered DFT two further paths. The path that is given came from it. Paths that begin after some other reaction were refused. The lowest product was also sought by a second search, from new starts. Products with no other broken bond were also sought from every side of the bond. In a further try DFT led the etchant to the bond along 5 open lines, which PET-MAD had helped to choose. On a line, one of the etchant's atoms was held near points 0.2 Å apart while the rest relaxed roughly, and was then let go. Saddles were sought freely from the humps of any line that ended as asked. Of 5 starts, none gave the step's new bonds with no other change, and 5 took the etchant to another atom or bond. DFT then repeated 3 refused starts, from this try or the earlier searches, with the same step at any atom that is equivalent by symmetry now counting. That gave no whole path that could be used.", "zero_point_terms": "They are harmonic, from the vibrations of 10 atoms at and around the reacting bonds, with all the others held.", "warnings": "The optimiser's points go through the program's interface for dynamics, which can warn of a trajectory's energy whenever the search jumps to an unrelated structure. A real change of electronic state at a given structure shows against its single point, and is then listed as a doubt."}, "known_errors": ["For five abstractions of H from silanes and germane by H or Br atoms in the gas, whose measured activation energies are 0.03 to 0.22 eV, r²SCAN+rVV10 and HSE06-D3(BJ) gave no barrier, and CCSD(T) on r²SCAN+rVV10's paths was 67% too low, so all missed our mark. The highest step of one atom's removal didn't predict the measured activation energies of eight whole etches of Si and SiO₂, and missed our mark. Three of those, all by halogens or their atoms, had a stage for which no path to a stable product was found, and the other five were off by 0.8 eV on average (about 80%).", "In a random 44 steps with a whole barrier, a harder search from another seed moved that by a mean 0.04 eV (3%), and lowered no highest saddle by over 0.05 eV, but in two it found only a barrier 0.3 or 0.5 eV (5 or 48%) higher. Of eight with a partial or stray path, it lowered one by 1.05 eV (75% of those barriers' mean). Of 11 with no barrier, it gave a saddle in one. ", "Energies are electronic ones, extrapolated to no smearing, with no zero-point, thermal or entropy terms and no spin–orbit coupling. They hold for this slab and coverage, and the slab's size wasn't varied for this case."], "doubts": ["Semilocal DFT spreads an unpaired electron too widely, which usually lowers a radical's barriers, and can remove them.", "Spin–orbit coupling is left out. It lowers a free halogen atom more than a bound one, so energies from the gas are too low, slightly for Cl and most for I.", "Some of these results are doubtful; see the notes after them."], "reacting_bonds": {"mechanism_searched": "The radical binds to the reacting Ge atom, and the bond parts. An attack on the bond's other atom is another step.", "site_and_mechanism": "directly", "bonds_to_form": ["Ge49–Cl81"], "bonds_to_break": ["Ge49–Ge52"]}, "outcome": "Three saddles were found on the path. The etchant first binds elsewhere (Ge50–Cl81), so the path includes its moves there and back.", "values": [{"quantity": "barrier, on a path where the etchant first binds elsewhere", "definition": "The energy of saddle 3 less that of the adsorbed complex. It's the path's largest rise from a minimum to a later saddle. The path itself starts 0.47 eV above the latter, and no barrier between those two was calculated. Each method takes its own largest such value, among the sound states that it calculated, so in HSE06-D3(BJ) it's from the adsorbed complex to saddle 1.", "eV": {"r²SCAN+rVV10": 0.62, "HSE06-D3(BJ)": 0.51, "rev-vdW-DF2": 0.85, "RPBE": 0.97, "r²SCAN+rVV10 on a finer k-mesh": 0.56}, "agreement": "The slab's 3 methods with dispersion span 0.34 eV, or 55% of r²SCAN+rVV10's value.", "zero_point_term_to_add_eV": {"r²SCAN+rVV10": 0.01}}, {"quantity": "saddle's energy from the gas, on a path where the etchant first binds elsewhere", "definition": "The energy of saddle 3 less that of the reactants apart. It's negative where the saddle lies below the gas's level. Each method takes its own largest such value, among the sound states that it calculated, so in HSE06-D3(BJ) it's from the reactants apart to saddle 1.", "eV": {"r²SCAN+rVV10": -0.67, "HSE06-D3(BJ)": -0.59, "rev-vdW-DF2": -0.76, "RPBE": 0.08, "r²SCAN+rVV10 on a finer k-mesh": -0.66}, "agreement": "The slab's 3 methods with dispersion agree on the sign, and span 0.17 eV, or 25% of r²SCAN+rVV10's value. RPBE, without dispersion, has the opposite sign to r²SCAN+rVV10.", "zero_point_term_to_add_eV": {"r²SCAN+rVV10": 0.03}}, {"quantity": "reverse barrier, on a path where the etchant first binds elsewhere", "definition": "The energy of saddle 3 less that of the path's end. It's the largest such rise on the way back from the path's end. Each method takes its own largest such value, among the sound states that it calculated, so in HSE06-D3(BJ) it's from the path's end to saddle 1.", "eV": {"r²SCAN+rVV10": 0.63, "HSE06-D3(BJ)": 0.63, "rev-vdW-DF2": 0.87, "RPBE": 1.02, "r²SCAN+rVV10 on a finer k-mesh": 0.64}, "agreement": "The slab's 3 methods with dispersion span 0.24 eV, or 38% of r²SCAN+rVV10's value.", "zero_point_term_to_add_eV": {"r²SCAN+rVV10": 0.01}}, {"quantity": "largest rise, on a path where the etchant first binds elsewhere", "definition": "Each method's own largest rise from one state to a later one, between the reactants and the products, among the states that it calculated. In r²SCAN+rVV10 it's from the adsorbed complex to saddle 3.", "eV": {"r²SCAN+rVV10": 0.62, "HSE06-D3(BJ)": 0.51, "rev-vdW-DF2": 0.85, "RPBE": 0.97, "r²SCAN+rVV10 on a finer k-mesh": 0.56}, "agreement": "The slab's 3 methods with dispersion span 0.34 eV, or 55% of r²SCAN+rVV10's value.", "zero_point_term_to_add_eV": {"r²SCAN+rVV10": 0.01}}, {"quantity": "adsorption energy", "definition": "The energy of the adsorbed complex less that of the reactants apart. It's negative where the gas binds, before it reacts. Only places near the reacting sites were searched. Here the adsorbed radical has already lost most of its spin, and so is chemically bound.", "eV": {"r²SCAN+rVV10": -1.29, "HSE06-D3(BJ)": -1.11, "rev-vdW-DF2": -1.61, "RPBE": -0.88, "r²SCAN+rVV10 on a finer k-mesh": -1.22}, "agreement": "The slab's 3 methods with dispersion agree on the sign, and span 0.50 eV, or 39% of r²SCAN+rVV10's value. RPBE, without dispersion, has the same sign as r²SCAN+rVV10.", "zero_point_term_to_add_eV": {"r²SCAN+rVV10": 0.02}}, {"quantity": "reaction energy", "definition": "The energy of the path's end less that of the reactants apart. It's negative where the step releases energy. The product is the minimum in which this path ends, and may not be the lowest.", "eV": {"r²SCAN+rVV10": -1.3, "HSE06-D3(BJ)": -1.22, "rev-vdW-DF2": -1.63, "RPBE": -0.94, "r²SCAN+rVV10 on a finer k-mesh": -1.29}, "agreement": "The slab's 3 methods with dispersion agree on the sign, and span 0.41 eV, or 32% of r²SCAN+rVV10's value. RPBE, without dispersion, has the same sign as r²SCAN+rVV10.", "zero_point_term_to_add_eV": {"r²SCAN+rVV10": 0.02}}, {"quantity": "reaction energy to the lowest product found", "definition": "The step's energy, to the lowest product of a separate search over sites and conformers, which a learned potential proposed and DFT relaxed. No path to that product was calculated. This case's series take this value. Its route or site: directly. In it Ge49 is bonded to Cl81, Ge42, Ge41 and I73; Ge52 is bonded to Ge44, Ge45, I73 and I76; Cl81 is bonded to Ge49. The lowest product also has Ge52–I73 formed, which its energy includes. In the lowest product I73 bridges Ge49 and Ge52, which the equation doesn't show. Unlike in the equation, its radical doesn't bridge the parted bond.", "eV": {"r²SCAN+rVV10": -1.38, "HSE06-D3(BJ)": -1.29, "rev-vdW-DF2": -1.69, "RPBE": -1.05, "r²SCAN+rVV10 on a finer k-mesh": -1.37}, "agreement": "The slab's 3 methods with dispersion agree on the sign, and span 0.40 eV, or 29% of r²SCAN+rVV10's value. RPBE, without dispersion, has the same sign as r²SCAN+rVV10."}], "notes": ["rev-vdW-DF2's values are less sure, since the program warned of saddle 3 (changed spin).", "RPBE's values are less sure, since the program warned of the path's end (changed spin)."], "states": {"about": "All of these are r²SCAN+rVV10's, unless a key names another method. An atom's number is its place in the cell, and a bonded neighbour is any atom within about 1.3 times the sum of the covalent radii, which at a saddle can be a mere contact. Energies count from the surface before the step, with any arriving gas far away. An imaginary wavenumber is from DFT's curvature along a direction that the optimiser's model gave, so its size is a lower limit. Bader's charges are left out where their basins were doubtful, and on a slab with covalent bonds between like atoms, where their signs can mislead. Löwdin's are on another scale, and are too positive by the electrons that their orbitals miss, as their mean shows. Atoms' moments are Hirshfeld's. A slab's gap and edges are those of the whole thin slab at its k-points, surface states and underside included, so they aren't the material's own. Those points omit Γ, so they can overstate even the slab's gap, and serve only to compare states. The dipole is the whole cell's, and is positive where its positive end is on top.", "in_order": [{"state": "the surface before the step", "is": "a minimum", "lengths_Å": {"Ge49–Ge52": 2.52}, "bonded_neighbours_Å": {"Ge49": "Ge41 2.43, Ge42 2.43, Ge52 2.52, I73 2.52", "Ge52": "Ge45 2.47, Ge44 2.47, Ge49 2.52, I76 2.52"}, "loewdin_charges_e": {"Ge49": 0.13, "Ge52": 0.13, "mean of all atoms": 0.03}, "gap_eV": {"r²SCAN+rVV10": 1.14, "HSE06-D3(BJ)": 1.56}, "band_edges_from_the_vacuum_eV": {"r²SCAN+rVV10": {"highest_filled": -5.56, "lowest_empty": -4.42}, "HSE06-D3(BJ)": {"highest_filled": -5.81, "lowest_empty": -4.24}}, "dipole_e_Å": -0.6}, {"state": "the arriving gas", "is": "an atom of Cl", "bonded_neighbours_Å": {"Cl81": "none"}, "loewdin_charges_e": {"Cl81": 0.01, "mean of all atoms": 0.01}, "moments_muB": {"molecule": 1.0, "Cl81": 1.0}}, {"state": "the adsorbed complex", "is": "a minimum off the path, the lowest that was found with the gas whole, which may lie at another site", "energy_eV": -1.29, "lengths_Å": {"Cl81–Ge49": 2.71, "Cl81–Ge54": 2.74}, "bonded_neighbours_Å": {"Ge49": "Ge42 2.47, Ge41 2.49, Ge52 2.53, I73 2.54, Cl81 2.71", "Ge54": "Ge46 2.46, Ge43 2.49, Ge55 2.53, I78 2.54, Cl81 2.74", "Cl81": "Ge49 2.71, Ge54 2.74"}, "loewdin_charges_e": {"Ge49": 0.21, "Ge54": 0.2, "Cl81": -0.42, "mean of all atoms": 0.03}, "gap_eV": {"r²SCAN+rVV10": 0.0, "HSE06-D3(BJ)": 0.0}, "dipole_e_Å": -0.58, "other_bonds_since_the_reactants": "Ge54–Cl81 formed"}, {"state": "the path's start", "is": "a minimum", "energy_eV": -0.82, "lengths_Å": {"Ge49–Cl81": 3.48, "Ge49–Ge52": 2.53}}, {"state": "saddle 1", "is": "a saddle", "energy_eV": -0.73, "lengths_Å": {"Ge49–Cl81": 3.17, "Ge49–Ge52": 2.53}, "angles_deg": {"Ge52–Ge49–Cl81": 73}, "imaginary_wavenumber_per_cm": 40, "bonded_neighbours_Å": {"Ge49": "Ge41 2.43, Ge42 2.43, Ge52 2.53, I73 2.52", "Ge52": "Ge44 2.48, Ge45 2.49, Ge49 2.53, I76 2.53", "Cl81": "Ge50 2.69"}, "loewdin_charges_e": {"Ge49": 0.15, "Ge52": 0.15, "Cl81": -0.38, "mean of all atoms": 0.03}, "moments_muB": {"cell": 1.0, "I74": 0.43, "Cl81": 0.24, "I79": 0.23}, "gap_eV": {"r²SCAN+rVV10": 0.34, "HSE06-D3(BJ)": 0.69}, "dipole_e_Å": -0.57, "other_bonds_since_the_reactants": "Ge50–Cl81 formed"}, {"state": "intermediate 1", "is": "a minimum", "energy_eV": -1.04, "lengths_Å": {"Ge49–Cl81": 3.11, "Ge49–Ge52": 2.53}, "other_bonds_since_the_reactants": "Ge50–Cl81 formed"}, {"state": "saddle 2", "is": "a saddle", "energy_eV": -0.93, "lengths_Å": {"Ge49–Cl81": 2.54, "Ge49–Ge52": 2.53}, "angles_deg": {"Ge52–Ge49–Cl81": 78}, "imaginary_wavenumber_per_cm": 67, "bonded_neighbours_Å": {"Ge49": "Ge42 2.46, Ge52 2.53, Ge41 2.55, Cl81 2.54, I73 2.56", "Ge52": "Ge44 2.46, Ge45 2.51, Ge49 2.53, I76 2.53", "Cl81": "Ge49 2.54, Ge50 2.65"}, "loewdin_charges_e": {"Ge49": 0.22, "Ge52": 0.16, "Cl81": -0.32, "mean of all atoms": 0.03}, "gap_eV": {"r²SCAN+rVV10": 0.0, "HSE06-D3(BJ)": 0.0}, "dipole_e_Å": -0.69, "other_bonds_since_the_reactants": "Ge50–Cl81 formed"}, {"state": "intermediate 2", "is": "a minimum", "energy_eV": -1.03, "lengths_Å": {"Ge49–Cl81": 2.26, "Ge49–Ge52": 2.59}}, {"state": "saddle 3", "is": "a saddle", "energy_eV": -0.67, "lengths_Å": {"Ge49–Cl81": 2.19, "Ge49–Ge52": 3.83}, "angles_deg": {"Ge52–Ge49–Cl81": 55}, "imaginary_wavenumber_per_cm": 118, "bonded_neighbours_Å": {"Ge49": "Cl81 2.19, Ge42 2.40, Ge41 2.47, I73 2.50", "Ge52": "Ge44 2.38, Ge45 2.44, I76 2.52", "Cl81": "Ge49 2.19"}, "loewdin_charges_e": {"Ge49": 0.34, "Ge52": 0.07, "Cl81": -0.21, "mean of all atoms": 0.03}, "moments_muB": {"cell": 1.0, "Ge52": 0.51}, "gap_eV": {"r²SCAN+rVV10": 0.48, "HSE06-D3(BJ)": 0.81}, "dipole_e_Å": -0.59}, {"state": "the path's end", "is": "a minimum", "energy_eV": -1.3, "lengths_Å": {"Ge49–Cl81": 2.22, "Ge49–Ge52": 4.35}, "bonded_neighbours_Å": {"Ge49": "Cl81 2.22, Ge41 2.42, Ge42 2.42, I73 2.51", "Ge52": "Cl81 2.60, Ge45 2.64, Ge44 2.64, I76 2.81, I79 3.02", "Cl81": "Ge49 2.22, Ge52 2.60"}, "loewdin_charges_e": {"Ge49": 0.33, "Ge52": 0.2, "Cl81": -0.14, "mean of all atoms": 0.03}, "moments_muB": {"cell": 1.0, "I76": 0.26, "Ge52": 0.14, "Ge44": 0.11, "Ge45": 0.11}, "gap_eV": {"r²SCAN+rVV10": 0.29, "HSE06-D3(BJ)": 0.55}, "dipole_e_Å": -0.69, "other_bonds_since_the_reactants": "Ge52–I79 and Ge52–Cl81 formed"}]}, "structures": {"about": "Positions in Å of the reacting groups and the atoms that hold them, with the vacuum along +z. The minima and saddles are r²SCAN+rVV10's. The slab is periodic in its plane, so two bonded atoms may be printed a cell apart.", "the path's start": "Ge41 4.30 4.16 14.00; Ge42 7.16 7.03 14.06; Ge44 7.02 1.50 13.98; Ge45 9.81 4.28 14.07; Ge49 6.11 5.20 15.25; Ge50 9.10 7.94 15.32; Ge52 7.86 3.38 15.33; I73 4.90 6.21 17.22; I76 7.90 2.75 17.81; I79 10.98 0.58 17.32; Cl81 8.45 5.69 17.77", "saddle 1": "Ge41 4.31 4.14 13.98; Ge42 7.14 7.05 14.07; Ge44 7.04 1.51 13.99; Ge45 9.80 4.30 14.08; Ge49 6.09 5.20 15.25; Ge50 9.09 7.88 15.40; Ge52 7.86 3.40 15.38; I73 4.72 6.08 17.18; I76 7.95 2.80 17.84; I79 10.98 0.55 17.29; Cl81 8.25 6.20 17.33", "saddle 2": "Ge41 4.38 4.20 14.01; Ge42 7.14 7.07 14.05; Ge44 7.02 1.46 13.97; Ge45 9.79 4.28 14.12; Ge49 6.23 5.24 15.42; Ge50 9.04 7.87 15.54; Ge52 7.85 3.29 15.38; I73 4.50 6.28 17.00; I76 7.96 2.59 17.81; I79 11.26 0.90 17.24; Cl81 8.00 5.99 17.09", "saddle 3": "Ge41 4.39 4.14 14.02; Ge42 7.16 7.14 13.93; Ge44 7.00 1.35 14.01; Ge45 9.84 4.29 14.08; Ge49 5.86 5.66 15.30; Ge50 9.02 8.02 15.29; Ge52 8.38 2.78 15.33; I73 4.20 6.89 16.73; I76 8.03 2.17 17.75; I79 11.35 0.76 17.36; Cl81 7.35 5.34 16.87", "the path's end": "Ge41 4.23 4.14 13.93; Ge42 7.17 7.09 13.93; Ge44 7.14 1.52 14.17; Ge45 9.80 4.18 14.17; Ge49 5.68 5.63 15.15; Ge50 9.04 7.96 15.27; Ge52 8.70 2.62 15.99; I73 4.39 6.92 16.88; I76 8.58 2.74 18.79; I79 10.68 0.63 17.08; Cl81 6.90 4.40 16.55"}, "notes_on_the_results": {"doubts": ["The path's start lies 0.47 eV above the adsorbed complex. No path up to it was converged, so a higher saddle may lie there.", "The program warned of the lowest product in rev-vdW-DF2 (changed spin).", "The program warned of the lowest product in RPBE (changed spin).", "Another proposed path, which might be lower, came to nothing in DFT. The path has a hump, at which no saddle was found.", "One of the potential's lowest adsorbed complexes reacted as DFT relaxed it, by this step or another, so there may be a way with no barrier.", "In intermediate 1, saddle 2 and the adsorbed complex the total moment doesn't fit the number of electrons, since levels are partly filled over the k-points. That is no true spin state of one reacting site.", "The single point of intermediate 2 has a force of 0.13 eV/Å, where the run that made its structure had 0.01.", "The program warned of the electronic state or energy of intermediate 2 (changed spin).", "The program warned of the electronic state or energy of the path's end (changed spin)."]}, "run_times": ["r²SCAN+rVV10 relaxation, with the learned potential PET-MAD choosing the steps, 9 runs (80 to 81 atoms): 117 to 10,619 s each on 16 vCPUs (AMD EPYC, AMD EPYC 9755, Intel Xeon).", "r²SCAN+rVV10 single point, with a search for lower electronic states, 16 runs (80 to 81 atoms): 181 to 1,042 s each on 16 vCPUs (AMD EPYC, AMD EPYC 9755, Intel Xeon, Intel Xeon 6975P-C, Intel Xeon Platinum 8488C).", "search for the step's paths with the learned potential PET-MAD and D3(BJ) (81 atoms): 2,873 s on 16 vCPUs (AMD EPYC).", "starts for a second search with the learned potential PET-MAD and D3(BJ) (81 atoms): 183 s on 8 vCPUs (AMD EPYC).", "searches for saddles and their ends with a learned potential, and not DFT (81 atoms): 73 s on one shared H100.", "single points on a second search's paths with the learned potential PET-MAD and D3(BJ) (81 atoms): 71 s on 4 vCPUs (AMD EPYC).", "r²SCAN+rVV10 relaxation of a molecule in the DFT code, with the learned potential PET-MAD choosing the steps (1 atoms): 75 s on 8 vCPUs (AMD EPYC).", "r²SCAN+rVV10 single point of a molecule in the DFT code, with a search for lower electronic states, 2 runs (1 atoms): 127 to 216 s each on 8 vCPUs (AMD EPYC, Intel Xeon).", "r²SCAN+rVV10 search for saddles and their ends in the DFT code, with the learned potential PET-MAD choosing the steps (81 atoms): 34,602 s on 16 vCPUs (Intel Xeon).", "search for the lowest product with the learned potential PET-MAD and D3(BJ) (81 atoms): 211 s on 16 vCPUs (AMD EPYC).", "first guesses at the step's saddles with the learned potential PET-MAD and D3(BJ) (81 atoms): 170 s on 16 vCPUs (AMD EPYC).", "relaxations with a learned potential, and not DFT (81 atoms): 30 s on one shared H100.", "checks of the proposed structures with the learned potential PET-MAD and D3(BJ) (81 atoms): 17 s on 8 vCPUs (AMD EPYC).", "rev-vdW-DF2 single point, with a search for lower electronic states, 2 runs (80 to 81 atoms): 173 to 438 s each on 16 vCPUs (AMD EPYC, AMD EPYC 9755).", "RPBE single point, with a search for lower electronic states, 2 runs (80 to 81 atoms): 393 to 673 s each on 16 vCPUs (AMD EPYC 9755, Intel Xeon).", "HSE06-D3(BJ) single point, with a search for lower electronic states, 2 runs (80 to 81 atoms): 35 s each on one H100.", "r²SCAN+rVV10 single point, with a search for lower electronic states (81 atoms): 345 s on 60 vCPUs (AMD EPYC).", "rev-vdW-DF2 single point of a molecule in the DFT code, with a search for lower electronic states (1 atoms): 102 s on 8 vCPUs (AMD EPYC).", "RPBE single point of a molecule in the DFT code, with a search for lower electronic states (1 atoms): 35 s on 8 vCPUs (AMD EPYC).", "HSE06-D3(BJ) single point of a molecule in the DFT code, with a search for lower electronic states (1 atoms): 33 s on 8 vCPUs (AMD EPYC).", "r²SCAN+rVV10 single point, with a search for lower electronic states (80 atoms): 292 s on 32 vCPUs (AMD EPYC 9755).", "rev-vdW-DF2 single points on 5 structures in the DFT code, with a search for lower electronic states (81 atoms): 1,570 s on 16 vCPUs (Intel Xeon 6975P-C).", "RPBE single points on 5 structures in the DFT code, with a search for lower electronic states (81 atoms): 1,272 s on 16 vCPUs (Intel Xeon 6975P-C).", "HSE06-D3(BJ) single points on 5 structures in the DFT code, with a search for lower electronic states (81 atoms): 142 s on one H100.", "r²SCAN+rVV10 single points on 5 structures in the DFT code, with a search for lower electronic states (81 atoms): 1,047 s on 60 vCPUs (AMD EPYC).", "r²SCAN+rVV10 force constants by finite differences in the DFT code, 6 runs (80 to 81 atoms): 1,585 to 4,636 s each on 16 vCPUs (AMD EPYC 9755).", "r²SCAN+rVV10 force constants by finite differences in the DFT code (1 atoms): 80 s on 8 vCPUs (AMD EPYC).", "search for open lines to the bond with the learned potential PET-MAD and D3(BJ) (81 atoms): 288 s on 16 vCPUs (Intel Xeon).", "r²SCAN+rVV10 search for a direct attack in the DFT code, with the learned potential PET-MAD choosing the steps, 8 runs (81 atoms): 1,501 to 3,484 s each on 16 vCPUs (AMD EPYC 9755, Intel Xeon 6975P-C).", "search for an intact product with the learned potential PET-MAD and D3(BJ) (81 atoms): 292 s on 16 vCPUs (Intel Xeon)."]}